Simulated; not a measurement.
{"formula": "AgC3O2N4H3", "space_group": "P-1", "property": "infrared spectrum", "method": {"name": "r²SCAN+rVV10, from the harmonic vibrations at Γ and the Born charges, with the response to a field in r²SCAN", "program": "dft", "known_error": "In our tests of r²SCAN on 200 measured infrared and Raman lines of 41 crystals, half of the frequencies were within 1.6% and nine in ten within 7%, soft ones worst, but no intensity was compared with a measurement."}, "notes": ["By symmetry, the optical modes are 39Ag, seen in Raman spectra alone; and 36Au, seen in infrared spectra alone.", "Only a few kinds of bond are examined in naming a mode's motion, so it may also stretch others.", "The lines are at their harmonic, transverse frequencies. Stability away from Γ wasn't calculated. Intensities are areas, averaged over directions and for a mole of the formula as it's written. A relative one has the largest as 100, and is null where symmetry forbids the line. Only the main shares of the kinetic energy are given.", "Harmonic stretches of bonds to H lie several per cent above the real ones.", "The remaining notes are on the crystal's structure and ground state.", "r²SCAN+rVV10 puts Cu's and Ag's filled d levels too high, so such a compound's gap is typically 0.6 to 1.1 eV too narrow, and can close."], "structure": {"cell": {"a": 4.994, "b": 7.522, "c": 8.178, "alpha": 110.29, "beta": 100.75, "gamma": 105.26}, "sites": [["Ag", "2i", 0.1118, 0.3371, 0.4572], ["C", "2i", 0.2789, 0.7467, 0.2771], ["C", "2i", 0.3337, 0.6672, 0.8555], ["C", "2i", 0.4525, 0.2267, 0.9501], ["O", "2i", 0.1105, 0.7125, 0.8286], ["O", "2i", 0.4091, 0.5454, 0.7408], ["N", "2i", 0.1611, 0.8622, 0.3782], ["N", "2i", 0.2213, 1.031, 0.3455], ["N", "2i", 0.3675, 1.0204, 0.2302], ["N", "2i", 0.408, 0.8433, 0.1869], ["H", "2i", 0.2782, 0.5991, 0.2662], ["H", "2i", 0.284, 0.0951, 0.9428], ["H", "2i", 0.351, 0.3264, 0.9171]], "relaxed_in": "r²SCAN+rVV10", "starting_structure": "a measured one from the Crystallography Open Database"}, "values": {"infrared_active_lines": 36, "strongest_line_cm-1": 1603, "its_intensity_km_per_mol": 888, "total_intensity_km_per_mol": 2402, "highest_polar_longitudinal_frequency_cm-1": 3220, "lines": [{"frequency_cm-1": 41, "symmetry": "Ag", "relative_intensity": null, "raman_active": true, "kinetic_energy": "Ag 86%"}, {"frequency_cm-1": 55, "symmetry": "Au", "relative_intensity": 2, "raman_active": false, "kinetic_energy": "Ag 53%, N 19%"}, {"frequency_cm-1": 80, "symmetry": "Ag", "relative_intensity": null, "raman_active": true, "kinetic_energy": "Ag 40%, N 26%, O 20%"}, {"frequency_cm-1": 87, "symmetry": "Ag", "relative_intensity": null, "raman_active": true, "kinetic_energy": "Ag 55%, N 22%, O 16%"}, {"frequency_cm-1": 89, "symmetry": "Au", "relative_intensity": 1, "raman_active": false, "kinetic_energy": "Ag 48%, N 34%"}, {"frequency_cm-1": 106, "symmetry": "Au", "relative_intensity": 3, "raman_active": false, "kinetic_energy": "O 33%, N 32%, Ag 25%"}, {"frequency_cm-1": 107, "symmetry": "Ag", "relative_intensity": null, "raman_active": true, "kinetic_energy": "N 63%, C 20%", "motion": "bends C₃H₃O₂N₄ groups"}, {"frequency_cm-1": 108, "symmetry": "Ag", "relative_intensity": null, "raman_active": true, "kinetic_energy": "Ag 42%, N 30%, O 19%"}, {"frequency_cm-1": 115, "symmetry": "Ag", "relative_intensity": null, "raman_active": true, "kinetic_energy": "O 39%, Ag 31%, N 18%"}, {"frequency_cm-1": 132, "symmetry": "Au", "relative_intensity": 0, "raman_active": false, "kinetic_energy": "N 51%, C 27%", "motion": "turns C₃H₃O₂N₄ groups"}, {"frequency_cm-1": 139, "symmetry": "Au", "relative_intensity": 2, "raman_active": false, "kinetic_energy": "O 56%, N 26%", "motion": "bends C₃H₃O₂N₄ groups"}, {"frequency_cm-1": 140, "symmetry": "Ag", "relative_intensity": null, "raman_active": true, "kinetic_energy": "N 47%, C 36%", "motion": "shifts C₃H₃O₂N₄ groups"}, {"frequency_cm-1": 147, "symmetry": "Au", "relative_intensity": 4, "raman_active": false, "kinetic_energy": "N 55%, C 30%", "motion": "turns C₃H₃O₂N₄ groups"}, {"frequency_cm-1": 158, "symmetry": "Ag", "relative_intensity": null, "raman_active": true, "kinetic_energy": "O 51%, N 34%"}, {"frequency_cm-1": 168, "symmetry": "Ag", "relative_intensity": null, "raman_active": true, "kinetic_energy": "N 31%, C 30%, O 27%"}, {"frequency_cm-1": 171, "symmetry": "Ag", "relative_intensity": null, "raman_active": true, "kinetic_energy": "O 66%"}, {"frequency_cm-1": 173, "symmetry": "Au", "relative_intensity": 2, "raman_active": false, "kinetic_energy": "O 53%, N 26%, C 15%"}, {"frequency_cm-1": 188, "symmetry": "Ag", "relative_intensity": null, "raman_active": true, "kinetic_energy": "N 38%, C 21%, Ag 18%"}, {"frequency_cm-1": 202, "symmetry": "Au", "relative_intensity": 4, "raman_active": false, "kinetic_energy": "O 50%, N 27%, C 16%", "motion": "bends C₃H₃O₂N₄ groups"}, {"frequency_cm-1": 208, "symmetry": "Ag", "relative_intensity": null, "raman_active": true, "kinetic_energy": "N 47%, C 25%, O 24%"}, {"frequency_cm-1": 240, "symmetry": "Au", "relative_intensity": 0, "raman_active": false, "kinetic_energy": "N 36%, Ag 23%, O 22%"}, {"frequency_cm-1": 358, "symmetry": "Au", "relative_intensity": 1, "raman_active": false, "kinetic_energy": "N 39%, H 35%, C 25%", "motion": "bends C₃H₃O₂N₄ groups"}, {"frequency_cm-1": 363, "symmetry": "Ag", "relative_intensity": null, "raman_active": true, "kinetic_energy": "H 37%, N 35%, C 28%", "motion": "bends C₃H₃O₂N₄ groups"}, {"frequency_cm-1": 366, "symmetry": "Au", "relative_intensity": 3, "raman_active": false, "kinetic_energy": "O 46%, N 31%, C 18%", "motion": "bends C₃H₃O₂N₄ groups"}, {"frequency_cm-1": 371, "symmetry": "Ag", "relative_intensity": null, "raman_active": true, "kinetic_energy": "O 42%, N 34%, C 19%", "motion": "bends C₃H₃O₂N₄ groups"}, {"frequency_cm-1": 457, "symmetry": "Au", "relative_intensity": 1, "raman_active": false, "kinetic_energy": "O 65%, C 16%", "motion": "bends C₃H₃O₂N₄ groups"}, {"frequency_cm-1": 461, "symmetry": "Ag", "relative_intensity": null, "raman_active": true, "kinetic_energy": "O 65%, C 15%", "motion": "bends C₃H₃O₂N₄ groups"}, {"frequency_cm-1": 584, "symmetry": "Ag", "relative_intensity": null, "raman_active": true, "kinetic_energy": "C 52%, H 25%, O 22%", "motion": "bends C₃H₃O₂N₄ groups"}, {"frequency_cm-1": 586, "symmetry": "Au", "relative_intensity": 3, "raman_active": false, "kinetic_energy": "C 52%, H 25%, O 20%", "motion": "bends C₃H₃O₂N₄ groups"}, {"frequency_cm-1": 677, "symmetry": "Au", "relative_intensity": 0, "raman_active": false, "kinetic_energy": "N 46%, C 29%", "motion": "bends C₃H₃O₂N₄ groups"}, {"frequency_cm-1": 683, "symmetry": "Ag", "relative_intensity": null, "raman_active": true, "kinetic_energy": "N 47%, C 30%", "motion": "bends C₃H₃O₂N₄ groups"}, {"frequency_cm-1": 704, "symmetry": "Ag", "relative_intensity": null, "raman_active": true, "kinetic_energy": "C 36%, O 33%, N 18%", "motion": "bends C₃H₃O₂N₄ groups"}, {"frequency_cm-1": 712, "symmetry": "Au", "relative_intensity": 12, "raman_active": false, "kinetic_energy": "C 37%, O 33%, N 18%", "motion": "bends C₃H₃O₂N₄ groups"}, {"frequency_cm-1": 732, "symmetry": "Au", "relative_intensity": 0, "raman_active": false, "kinetic_energy": "N 94%", "motion": "bends C₃H₃O₂N₄ groups"}, {"frequency_cm-1": 734, "symmetry": "Ag", "relative_intensity": null, "raman_active": true, "kinetic_energy": "N 93%", "motion": "bends C₃H₃O₂N₄ groups"}, {"frequency_cm-1": 813, "symmetry": "Au", "relative_intensity": 3, "raman_active": false, "kinetic_energy": "C 56%, N 24%", "motion": "bends C₃H₃O₂N₄ groups"}, {"frequency_cm-1": 815, "symmetry": "Ag", "relative_intensity": null, "raman_active": true, "kinetic_energy": "C 56%, N 23%", "motion": "bends C₃H₃O₂N₄ groups"}, {"frequency_cm-1": 909, "symmetry": "Au", "relative_intensity": 7, "raman_active": false, "kinetic_energy": "H 69%, C 25%", "motion": "bends C₃H₃O₂N₄ groups"}, {"frequency_cm-1": 911, "symmetry": "Ag", "relative_intensity": null, "raman_active": true, "kinetic_energy": "H 73%, C 23%", "motion": "bends C₃H₃O₂N₄ groups"}, {"frequency_cm-1": 930, "symmetry": "Au", "relative_intensity": 2, "raman_active": false, "kinetic_energy": "O 42%, C 42%", "motion": "stretches C–C"}, {"frequency_cm-1": 934, "symmetry": "Ag", "relative_intensity": null, "raman_active": true, "kinetic_energy": "O 46%, C 44%", "motion": "stretches C–C"}, {"frequency_cm-1": 965, "symmetry": "Au", "relative_intensity": 2, "raman_active": false, "kinetic_energy": "C 51%, H 33%", "motion": "bends C₃H₃O₂N₄ groups"}, {"frequency_cm-1": 968, "symmetry": "Ag", "relative_intensity": null, "raman_active": true, "kinetic_energy": "C 47%, H 31%, N 19%", "motion": "bends C₃H₃O₂N₄ groups"}, {"frequency_cm-1": 994, "symmetry": "Au", "relative_intensity": 5, "raman_active": false, "kinetic_energy": "N 83%"}, {"frequency_cm-1": 998, "symmetry": "Ag", "relative_intensity": null, "raman_active": true, "kinetic_energy": "N 77%"}, {"frequency_cm-1": 1062, "symmetry": "Au", "relative_intensity": 0, "raman_active": false, "kinetic_energy": "N 71%, C 24%"}, {"frequency_cm-1": 1063, "symmetry": "Ag", "relative_intensity": null, "raman_active": true, "kinetic_energy": "N 70%, C 24%"}, {"frequency_cm-1": 1132, "symmetry": "Ag", "relative_intensity": null, "raman_active": true, "kinetic_energy": "N 80%, H 16%", "motion": "bends C₃H₃O₂N₄ groups"}, {"frequency_cm-1": 1134, "symmetry": "Au", "relative_intensity": 13, "raman_active": false, "kinetic_energy": "N 76%, H 17%", "motion": "bends C₃H₃O₂N₄ groups"}, {"frequency_cm-1": 1155, "symmetry": "Au", "relative_intensity": 0, "raman_active": false, "kinetic_energy": "H 58%, N 26%, C 15%", "motion": "bends C₃H₃O₂N₄ groups"}, {"frequency_cm-1": 1162, "symmetry": "Ag", "relative_intensity": null, "raman_active": true, "kinetic_energy": "H 58%, N 24%, C 17%", "motion": "bends C₃H₃O₂N₄ groups"}, {"frequency_cm-1": 1192, "symmetry": "Au", "relative_intensity": 12, "raman_active": false, "kinetic_energy": "N 39%, H 37%, C 24%"}, {"frequency_cm-1": 1194, "symmetry": "Ag", "relative_intensity": null, "raman_active": true, "kinetic_energy": "H 39%, N 37%, C 24%"}, {"frequency_cm-1": 1281, "symmetry": "Au", "relative_intensity": 0, "raman_active": false, "kinetic_energy": "N 65%, H 32%", "motion": "stretches N–N"}, {"frequency_cm-1": 1281, "symmetry": "Ag", "relative_intensity": null, "raman_active": true, "kinetic_energy": "N 65%, H 31%", "motion": "stretches N–N"}, {"frequency_cm-1": 1313, "symmetry": "Au", "relative_intensity": 8, "raman_active": false, "kinetic_energy": "H 66%, C 21%", "motion": "bends C₃H₃O₂N₄ groups"}, {"frequency_cm-1": 1323, "symmetry": "Ag", "relative_intensity": null, "raman_active": true, "kinetic_energy": "N 39%, H 36%, C 24%"}, {"frequency_cm-1": 1325, "symmetry": "Au", "relative_intensity": 0, "raman_active": false, "kinetic_energy": "N 69%, C 18%"}, {"frequency_cm-1": 1326, "symmetry": "Ag", "relative_intensity": null, "raman_active": true, "kinetic_energy": "H 46%, N 37%"}, {"frequency_cm-1": 1385, "symmetry": "Ag", "relative_intensity": null, "raman_active": true, "kinetic_energy": "C 54%, O 37%", "motion": "stretches C–O symmetrically"}, {"frequency_cm-1": 1393, "symmetry": "Au", "relative_intensity": 40, "raman_active": false, "kinetic_energy": "C 51%, O 33%", "motion": "stretches C–O symmetrically"}, {"frequency_cm-1": 1436, "symmetry": "Au", "relative_intensity": 1, "raman_active": false, "kinetic_energy": "H 76%, C 17%", "motion": "bends C₃H₃O₂N₄ groups"}, {"frequency_cm-1": 1441, "symmetry": "Ag", "relative_intensity": null, "raman_active": true, "kinetic_energy": "H 68%, C 15%", "motion": "bends C₃H₃O₂N₄ groups"}, {"frequency_cm-1": 1456, "symmetry": "Au", "relative_intensity": 1, "raman_active": false, "kinetic_energy": "N 60%, C 24%, H 16%", "motion": "stretches C–N"}, {"frequency_cm-1": 1459, "symmetry": "Ag", "relative_intensity": null, "raman_active": true, "kinetic_energy": "N 47%, H 31%, C 21%"}, {"frequency_cm-1": 1504, "symmetry": "Ag", "relative_intensity": null, "raman_active": true, "kinetic_energy": "C 41%, N 41%, H 18%", "motion": "stretches C–N antisymmetrically"}, {"frequency_cm-1": 1506, "symmetry": "Au", "relative_intensity": 2, "raman_active": false, "kinetic_energy": "C 41%, N 40%, H 18%", "motion": "stretches C–N antisymmetrically"}, {"frequency_cm-1": 1603, "symmetry": "Au", "relative_intensity": 100, "raman_active": false, "kinetic_energy": "C 70%, O 27%", "motion": "stretches C–O antisymmetrically"}, {"frequency_cm-1": 1604, "symmetry": "Ag", "relative_intensity": null, "raman_active": true, "kinetic_energy": "C 70%, O 27%", "motion": "stretches C–O antisymmetrically"}, {"frequency_cm-1": 3067, "symmetry": "Ag", "relative_intensity": null, "raman_active": true, "kinetic_energy": "H 94%", "motion": "stretches C–H symmetrically"}, {"frequency_cm-1": 3068, "symmetry": "Au", "relative_intensity": 4, "raman_active": false, "kinetic_energy": "H 94%", "motion": "stretches C–H symmetrically"}, {"frequency_cm-1": 3148, "symmetry": "Au", "relative_intensity": 1, "raman_active": false, "kinetic_energy": "H 91%", "motion": "stretches C–H antisymmetrically"}, {"frequency_cm-1": 3148, "symmetry": "Ag", "relative_intensity": null, "raman_active": true, "kinetic_energy": "H 91%", "motion": "stretches C–H antisymmetrically"}, {"frequency_cm-1": 3216, "symmetry": "Ag", "relative_intensity": null, "raman_active": true, "kinetic_energy": "H 90%", "motion": "stretches C–H"}, {"frequency_cm-1": 3216, "symmetry": "Au", "relative_intensity": 25, "raman_active": false, "kinetic_energy": "H 90%", "motion": "stretches C–H"}]}, "ground_state": {"method": "r²SCAN+rVV10", "program": "dft", "energy_above_hull_meV_per_atom": 324, "magnetic_order": "none"}, "notes_on_the_results": {"notes": ["The Born charges, as means over directions and each element's atoms, are 1.16 for Ag, 0.68 for C, −1.32 for O, −0.27 for N and 0.18 for H. A line's dipole needn't follow from the mean Born charges, since their principal values run from 0.93 to 1.46 for Ag, from −0.16 to 2.63 for C, from −2.34 to −0.68 for O, from −0.78 to 0.48 for N and from −0.07 to 0.53 for H."]}, "run_times": {"this_property": ["r²SCAN+rVV10 finite-difference Γ-point phonons with their ground state (26 atoms, 45 k-points): 6.2 min on 16 vCPUs (Intel Xeon).", "r²SCAN DFPT permittivity and Born charges with their ground state (26 atoms, 45 k-points, further k-points of its own for the field's response): 11 s on 16 vCPUs (AMD EPYC).", "Together these used 1.7 vCPU-hours."]}}